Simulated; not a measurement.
{"formula": "HfGa2Al6", "space_group": "C2/m", "property": "Bader charges", "method": {"name": "r²SCAN, with Bader's analysis of the density", "program": "our DFT code", "known_error": "In our tests on over 100 crystals, our DFT code's and VASP's mean charges of an element differed by 0.01 e in the median, and by about 0.3 e at most, in perchlorates, where our DFT code's match a calculation with all the electrons."}, "notes": ["Sites are numbered by element in the order of the structure's list, and are given only where an element's atoms differ by 0.05 e or more.", "A Bader charge is not an oxidation state: in a salt it's usually smaller, and in an alloy it also counts how the atoms share the space.", "Our own script averages the atoms' charges, and gives any maximum of the density on a bond between two like atoms of a non-metal or metalloid to those atoms.", "Electrons between the atoms, as in an electride, count as an atom's unless the density has a maximum there.", "The values leave out spin–orbit coupling."], "structure": {"cell": {"a": 9.711, "b": 3.872, "c": 8.514, "beta": 110.05}, "sites": [["Hf", "2a", 0, 0, 0], ["Ga", "4i", 0.3429, 0, 0.7615], ["Al", "4i", 0.0165, 0, 0.6678], ["Al", "4i", 0.3232, 0, 0.1084], ["Al", "4i", 0.3335, 0, 0.4398]], "relaxed_in": "r²SCAN", "starting_structure": "a calculated one from the Alexandria database"}, "values": {"mean_charges_e": {"Hf": 0.96, "Ga": -0.87, "Al": 0.13}, "charges_of_unlike_sites_e": {"Al1": 0.04, "Al2": 0.13, "Al3": 0.22}, "mean_basin_volumes_Å3": {"Hf": 16.4, "Ga": 20.1, "Al": 15.6}}, "ground_state": {"method": "r²SCAN", "program": "our DFT code", "energy_above_hull_meV_per_atom": 87, "magnetic_order": "none"}, "run_times": {"this_property": ["Our DFT code, r²SCAN single point with Bader charges (9 atoms, 675 k-points): 12 s on 16 vCPUs (AMD EPYC)."]}}